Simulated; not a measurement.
{"title": "Electromigration: the electrons' wind on Cu as it jumps into a vacancy of Cu2Al3", "method": "Plane-wave PAW DFT, at 570 eV with a Fermi–Dirac smearing of 0.1 eV and no spin–orbit coupling, in a cell of 135 sites at the cold lattice. r²SCAN relaxed this named jump's ends, from shaken starts, and its path, by a nudged elastic band of five images that also tried three routes to the side, and searched its start and top for lower electronic states. Other routes through the crystal weren't searched here. On a spline through that band, and with no further relaxation, 23 images gave self-consistent Hamiltonians on 4×4×4 k-points, which the program projected on s, p and d orbitals on 2×2×2. The highest energy is that of a parabola through the top three. The wind is from our own script, and not from that program. It sets each Hamiltonian into the infinite crystal, solves for the scattered waves at the Fermi level (broadened by 0.06 eV) to all orders, fills them as a current would with one relaxation time for all, and sums their work on the atom and its yielding neighbours. Between images it interpolates the Hamiltonians by a cubic, and takes more points of that wherever the force peaks. PBEsol, RPBE and LAK take the same path, scaled to each one's own volume of the crystal, and start from the same spin state. This is a jump in the bulk, whereas atoms in a thin line mostly move along its boundaries and faces. LAK's energies aren't given.", "our tests": "From cells of 64 sites to ones of 108 or 125, r²SCAN's K changed by 1 to 11% for the own atoms of Al, Cu and Mo, by 9 µΩ·cm (over half of a value near zero) for Rh's, and by 40% for Ni in NiAl. From about 100 sites to twice as many, it changed by 7% for that jump and by 4% for one of Al in CuAl2. Twice as many images changed it by 2% or less for Mn in Cu and Nb in Al3Nb, by 3 and 12 µΩ·cm (17% and nearly all, of values near zero) for Ir in IrAl and Rh in RhSi, and by 6 to 48% for Co in Cu, Rh, Ir, W and Co2Si, whose electronic state seems to switch on the way. A band of 11 images changed it by at most 5% in five crooked jumps, and twice the broadening raised Mo's by 11%. On unrelaxed jumps in PBEsol, a rough second route through the program's own linear response gave the force at the top within about 15% in Cu and Al and 35% in Mo. The single relaxation time is untested, and matters most where electrons and holes nearly cancel.", "lab check": "This method missed its lab check. Against 14 firmly measured effective charges times resistivities, nearly all in noble or simple metals, the main method had the wrong sign in 1 (sodium, whose cold cell distorted), and erred by a factor of 1.7 on average, with a wrong sign counted as tenfold. Against 14 less certain ones it had the wrong sign in 4, and the factor was 3.3. In transition metals its sign was wrong in 3 of 4. Most measurements include the direct force, and laboratories differ severalfold. We found none for Ru, Mo, Rh, Ir, W or a compound.", "host": {"formula": "Cu2Al3", "structure": "D513", "space group": "P-3m1 (164)", "a, b and c in r²SCAN, Å": [4.102, 4.102, 4.992]}, "jump": {"sites": "from the Cu site to another", "length, Å": 4.14, "in units of a, b and c": [0.33, 0.67, -0.68], "its path, in r²SCAN": "With its copies this jump leads only within layers. By itself it then carries matter only that way, so K along the jump needn't be that of the drift. The path bends 2.0 Å off the straight line. It passes through a well 1.4 eV deep, and so is really more than one hop."}, "result": {"about": "K is the current's work over the whole jump, divided by the jump's length, the charge e and the current density. It's negative where the atom is pushed along the electrons' flow, towards the anode, and K over the metal's resistivity is the wind's part of this jump's effective charge Z*. The field's direct force isn't in it. An element's measured Z* combines all the jumps that carry it through the crystal, and a solute's also has the flow of vacancies around it.", "the wind's coefficient K, in µΩ·cm, for a current along the jump": {"r²SCAN": -82, "PBEsol": -86, "RPBE": -84, "LAK": -82}, "K with the Fermi level 0.05 eV lower and higher, in r²SCAN": [-85, -80], "direction": "As calculated, with the current along the jump, the wind pushes it along the electrons' flow in each method, and their range is 5% of their mean.", "K for other currents, over the jump's length in their direction, in r²SCAN": {"along c": -91, "across c": -64}, "the size of its mean force at 10 MA/cm², in r²SCAN, eV/µm": 0.082, "the highest energy over the start, with no current, eV": {"r²SCAN": 1.81, "PBEsol": 1.55, "RPBE": 1.31}, "rates": {"about": "The common logarithm of (kT/h) exp(−E/kT), per second, for this jump once the vacancy is there, with the highest energy as E. The prefactor is assumed, so it may be a power of ten or two off. In our tests, larger cells changed such barriers by up to 7%, or by up to about 2.5 powers of ten at 105 °C.", "105 °C": {"r²SCAN": -11.2, "PBEsol": -7.8, "RPBE": -4.6}, "400 °C": {"r²SCAN": -0.4, "PBEsol": 1.5, "RPBE": 3.3}}}, "along the path, in r²SCAN": {"the atom's progress along the jump at each image, Å": [0.02, 0.13, 0.25, 0.39, 0.58, 0.8, 1.06, 1.32, 1.56, 1.76, 1.91, 2.04, 2.18, 2.35, 2.54, 2.75, 2.98, 3.21, 3.43, 3.64, 3.82, 3.97, 4.12], "energy at each image, eV": [0.0, 0.18, 0.58, 1.02, 1.42, 1.72, 1.79, 1.53, 1.07, 0.66, 0.4, 0.33, 0.46, 0.82, 1.31, 1.69, 1.78, 1.6, 1.21, 0.77, 0.39, 0.11, 0.0], "K in each stretch between images, µΩ·cm": [-24, -46, -76, -102, -123, -106, -53, -36, -59, -74, -79, -85, -56, 5, 11, -71, -172, -200, -159, -112, -76, -51], "its nearest atoms in r²SCAN, Å": {"at the start": ["1 Al at 2.45", "2 Al at 2.50", "1 Al at 2.51", "3 Al at 2.55", "1 Al at 2.58", "1 Cu at 2.82", "2 Cu at 2.87"], "at the top": ["1 Al at 2.29", "1 Al at 2.31", "1 Al at 2.33", "1 Al at 2.47", "1 Cu at 2.62", "1 Cu at 2.70"]}, "the whole defect's resistivity, µΩ·cm per at.%": {"by our script, with Ziman's formula, along the jump": {"at the start": 4.41, "at the middle image": 17.5}, "at the start, as a mean over directions": {"by that formula": 4.29, "by the program's own solver, in r²SCAN": 3.92}}}, "series": ["The electrons' wind on the host atoms in conductors for wiring"], "structures, in r²SCAN": {"crystal": {"primitive vectors, Å": [[4.1021, 0.0, 0.0], [-2.051, 3.5525, 0.0], [0.0, 0.0, 4.9923]], "atoms, Å": ["Al 0 0 0", "Al 0 2.3683 1.7487", "Al 2.051 1.1842 3.2436", "Cu 0 2.3683 4.1957", "Cu 2.051 1.1842 0.7966"], "supercell, in primitive vectors": [[0, 3, 0], [-3, -3, 0], [1, -1, 3]]}, "the jump's two sites, Å": [[0.0, 2.3683, 4.1957], [0.0, 4.7367, 0.7966]], "the atom and its nearest at the start, from its first site": ["Cu -0.001 0.015 -0.014", "Al 0.002 0.038 -2.463", "Al -2.053 1.185 0.793", "Al 2.052 1.184 0.793", "Al 0 -2.364 0.789", "Al 0 0.001 2.532", "Al 2.043 -1.183 -0.958", "Al -2.046 -1.184 -0.958", "Al -0.003 2.371 -1.069", "Cu 0 2.367 1.544", "Cu -2.053 -1.188 1.589", "Cu 2.053 -1.188 1.589", "Cu 2.041 3.55 -0.013", "Cu -2.043 3.551 -0.012", "Cu -4.099 0.004 -0.005", "Cu 4.099 0.005 -0.005", "Cu 2.05 -3.549 -0.003", "Cu -2.052 -3.549 -0.004", "Cu -2.049 -1.167 -3.411", "Cu 2.05 -1.166 -3.412", "Al -0.001 2.371 4.016"], "the atom and its nearest at the top, from its first site": ["Cu 0.988 1.253 -2.698", "Al -0.238 -0.54 -1.987", "Al 2.186 1.21 -4.671", "Al -0.113 2.321 -0.948", "Al 2.003 3.487 -2.464", "Cu 1.971 -1.076 -3.377", "Cu 0.066 -0.001 -4.901", "Al -1.819 1.225 -3.937", "Al 2.113 -1.171 -0.942", "Al 4.066 0.043 -2.478", "Cu 4.127 2.376 -3.429", "Al -0.026 2.379 -5.817", "Cu 2.077 3.614 -5.024", "Al 1.94 1.125 0.769", "Cu 2.028 3.516 0.027", "Al 4.1 2.396 -0.961", "Al -0.029 4.629 -4.152", "Al -2.047 3.602 -2.435", "Al -0.019 -2.378 -4.201", "Cu -2.147 -1.241 -3.387", "Cu 4.217 -0.015 -5.031"]}, "run_times": ["r²SCAN relaxation of the perfect crystal (5 atoms): 18 s on 8 vCPUs (AMD EPYC).", "r²SCAN relaxations and nudged elastic band in the DFT code (134 atoms): 9,965 s on 16 vCPUs (Intel Xeon).", "r²SCAN single points along a jump, with their models in local orbitals, in the DFT code (134 atoms): 19,873 s on 32 vCPUs (AMD EPYC 9755).", "PBEsol stresses of the perfect crystal, for its volume, in the DFT code (5 atoms): 31 s on 8 vCPUs (AMD EPYC).", "PBEsol single points along a jump, with their models in local orbitals, in the DFT code (134 atoms): 12,879 s on 32 vCPUs (Intel Xeon).", "RPBE stresses of the perfect crystal, for its volume, in the DFT code (5 atoms): 31 s on 8 vCPUs (AMD EPYC).", "RPBE single points along a jump, with their models in local orbitals, in the DFT code (134 atoms): 8,947 s on 32 vCPUs (Intel Xeon).", "LAK stresses of the perfect crystal, for its volume, in the DFT code (5 atoms): 39 s on 8 vCPUs (AMD EPYC).", "LAK single points along a jump, with their models in local orbitals, in the DFT code (134 atoms): 13,449 s on 32 vCPUs (Intel Xeon).", "r²SCAN residual resistivity in the DFT code (134 atoms): 607 s on 16 vCPUs (Intel Xeon)."]}